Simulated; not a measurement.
{"formula": "Cd5Se4S", "space_group": "P3m1", "property": "electronic permittivity and Born charges", "method": {"name": "HSE06 perturbation theory, with the ions held, on the structure from r²SCAN+rVV10", "program": "dft", "known_error": "In our tests of HSE06 on 19 crystals without moments, the electronic permittivity was typically 2% from the measured one, and at worst 35% too low."}, "notes": ["Those differ slightly, which adds to the error of any difference between the runs, and can by itself fail a check.", "The indices and the reflectance, at normal incidence, hold well below the gap and above the vibrations, and the polarisability is by Clausius and Mossotti's relation. A single permittivity is a mean over directions, and the single index and the reflectance follow from the mean electronic permittivity. The principal indices are listed lowest first, and the birefringence is their spread.", "Tensors have x along a and y in the plane of a and b, and a Born tensor is that of the atom at its site's listed position, with a row for each direction of the field. An element's sites are numbered in the structure's order.", "The structure's stability wasn't tested in HSE06."], "caution": "Some of these results are doubtful; see the notes after them.", "values": {"electronic_permittivity": 5.8, "refractive_index": 2.41, "principal_refractive_indices": [2.406, 2.406, 2.416], "birefringence": 0.01, "reflectance_below_the_gap": 0.171, "electronic_polarisability_Å3_per_formula_unit": 40.7, "electronic_permittivity_tensor": [[5.79, 0, 0], [0, 5.79, 0], [0, 0, 5.84]], "born_charges_e": [{"site": "Cd1", "mean": 2.27, "tensor": [[2.19, 0, 0], [0, 2.19, 0], [0, 0, 2.43]]}, {"site": "Cd2", "mean": 2.28, "tensor": [[2.2, 0, 0], [0, 2.2, 0], [0, 0, 2.45]]}, {"site": "Cd3", "mean": 2.17, "tensor": [[2.15, 0, 0], [0, 2.15, 0], [0, 0, 2.2]]}, {"site": "Cd4", "mean": 2.16, "tensor": [[2.14, 0, 0], [0, 2.14, 0], [0, 0, 2.19]]}, {"site": "Cd5", "mean": 2.16, "tensor": [[2.14, 0, 0], [0, 2.14, 0], [0, 0, 2.19]]}, {"site": "Cd6", "mean": 2.2, "tensor": [[2.17, 0, 0], [0, 2.17, 0], [0, 0, 2.28]]}, {"site": "Cd7", "mean": 2.2, "tensor": [[2.17, 0, 0], [0, 2.17, 0], [0, 0, 2.26]]}, {"site": "Cd8", "mean": 2.16, "tensor": [[2.14, 0, 0], [0, 2.14, 0], [0, 0, 2.19]]}, {"site": "Cd9", "mean": 2.16, "tensor": [[2.14, 0, 0], [0, 2.14, 0], [0, 0, 2.19]]}, {"site": "Cd10", "mean": 2.16, "tensor": [[2.14, 0, 0], [0, 2.14, 0], [0, 0, 2.21]]}, {"site": "Se1", "mean": -2.15, "tensor": [[-2.1, 0, 0], [0, -2.1, 0], [0, 0, -2.24]]}, {"site": "Se2", "mean": -2.16, "tensor": [[-2.12, 0, 0], [0, -2.12, 0], [0, 0, -2.23]]}, {"site": "Se3", "mean": -2.16, "tensor": [[-2.14, 0, 0], [0, -2.14, 0], [0, 0, -2.19]]}, {"site": "Se4", "mean": -2.16, "tensor": [[-2.14, 0, 0], [0, -2.14, 0], [0, 0, -2.19]]}, {"site": "Se5", "mean": -2.15, "tensor": [[-2.13, 0, 0], [0, -2.13, 0], [0, 0, -2.2]]}, {"site": "Se6", "mean": -2.16, "tensor": [[-2.14, 0, 0], [0, -2.14, 0], [0, 0, -2.19]]}, {"site": "Se7", "mean": -2.16, "tensor": [[-2.14, 0, 0], [0, -2.14, 0], [0, 0, -2.19]]}, {"site": "Se8", "mean": -2.16, "tensor": [[-2.14, 0, 0], [0, -2.14, 0], [0, 0, -2.19]]}, {"site": "S1", "mean": -2.33, "tensor": [[-2.26, 0, 0], [0, -2.26, 0], [0, 0, -2.48]]}, {"site": "S2", "mean": -2.33, "tensor": [[-2.26, 0, 0], [0, -2.26, 0], [0, 0, -2.48]]}]}, "structure": {"cell": {"a": 4.281, "c": 34.916}, "sites": [["Cd", "1a", 0, 0, 0], ["Cd", "1a", 0, 0, 0.1952], ["Cd", "1a", 0, 0, 0.3902], ["Cd", "1a", 0, 0, 0.5934], ["Cd", "1a", 0, 0, 0.7966], ["Cd", "1b", "1/3", "2/3", 0.0934], ["Cd", "1b", "1/3", "2/3", 0.2885], ["Cd", "1b", "1/3", "2/3", 0.4918], ["Cd", "1b", "1/3", "2/3", 0.695], ["Cd", "1b", "1/3", "2/3", 0.8983], ["Se", "1a", 0, 0, 0.1193], ["Se", "1a", 0, 0, 0.3145], ["Se", "1a", 0, 0, 0.5177], ["Se", "1a", 0, 0, 0.7209], ["Se", "1a", 0, 0, 0.9241], ["Se", "1b", "1/3", "2/3", 0.4161], ["Se", "1b", "1/3", "2/3", 0.6193], ["Se", "1b", "1/3", "2/3", 0.8225], ["S", "1b", "1/3", "2/3", 0.0207], ["S", "1b", "1/3", "2/3", 0.2159]], "relaxed_in": "r²SCAN+rVV10", "starting_structure": "a calculated one from the Alexandria database"}, "ground_state": {"method": "r²SCAN+rVV10", "program": "dft", "energy_above_hull_meV_per_atom": 5, "magnetic_order": "none"}, "notes_on_the_results": {"notes": ["The field's k-mesh was a little too coarse. So HSE06's response is corrected by two thirds of the change that r²SCAN shows from that mesh to a converged one, since HSE06's electronic permittivity changed by about that share in our tests. Uncorrected, the mean electronic permittivity is 5.69.", "Where the gap without exact exchange is narrow or closed, as it is here, HSE06's electronic permittivity can be far off.", "The remaining notes are on the crystal's structure and ground state.", "At its size, the gap in r²SCAN+rVV10 is typically 20 to 40% too narrow, by our tests, and can be under half the real one."]}, "run_times": {"this_property": ["HSE06 single point (20 atoms, 25 k-points): 73 s on 16 vCPUs (AMD EPYC).", "HSE06 DFPT permittivity and Born charges with their ground state (20 atoms, 25 k-points): 22 min on 32 vCPUs (AMD EPYC).", "r²SCAN DFPT permittivity and Born charges with their ground state (20 atoms, 25 k-points): 2.5 min on 16 vCPUs (AMD EPYC).", "r²SCAN DFPT permittivity and Born charges with their ground state (20 atoms, 64 k-points, 200-point k-mesh for the density and further k-points of its own for the field's response): 5.2 min on 16 vCPUs (Intel Xeon).", "Together these used 14 vCPU-hours."]}}